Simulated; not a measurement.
{"formula": "Ti4NbN5", "space_group": "C2/m", "property": "optical response and colour of a metal", "method": {"name": "r²SCAN", "program": "dft", "known_error": "In our tests on 21 metals, its reflectance near 633 nm missed the measured one by 4 percentage points in the median, but by 19 to 28 in copper, TiN and AuAl₂, and in an earlier test by 38 in VN."}, "notes": ["The spectrum is that of independent particles, without local fields or spin–orbit coupling. The free electrons' damping isn't calculated, but taken as 0.1 eV. The transitions between bands are smeared by 0.1 eV, and their lifetimes, which would smooth peaks and dips, are left out.", "A reflectance is a flat surface's at normal incidence, and the colour is that of its mirror reflection in daylight. They and ε are means over polarisations. The film is free-standing and has that mean ε, and the sunlight is AM1.5G. The sphere is far smaller than the wavelength, and a value for a range is a mean over photon energy. The dip is the lowest clear local minimum from 390 to 750 nm, and its place is only rough.", "The lowest plasmon is taken as the first energy at which ε₁ rises through zero with an ε₂ under 2, or under 5 if that zero is sharp. The strongest peak of energy loss can lie far higher."], "values": {"unscreened_plasma_energy_of_free_electrons_eV": 6.81, "least_unscreened_plasma_energy_over_polarisations_eV": 6.13, "polarisation_of_plasmon_and_onset": "in the direction in which the crystal conducts best", "lowest_plasmon_eV": 2.98, "interband_onset_eV": null, "width_of_clear_window_above_plasmon_eV": 0.0, "reflectance_percent": {"450 nm": 49, "550 nm": 80, "633 nm": 88, "650 nm": 89}, "permittivity_at_633_nm": {"ε1": -13, "ε2": 3.5}, "dip_in_reflectance": {"wavelength_nm": 400, "reflectance_percent": 15}, "interband_ε2": {"0.5 eV": 107, "0.75 eV": 35, "1 eV": 15, "1.25 eV": 9.0, "1.5 eV": 6.1, "2 eV": 2.8, "3 eV": 2.1, "5 eV": 5.4}, "plasmonic_quality_−ε1/ε2_at_633_nm": 3.8, "colour_CIELAB": {"L*": 91, "a*": -4, "b*": 27, "C*": 27}, "sunlight_absorbed_by_an_opaque_piece_percent": 20, "daylight_through_a_10_nm_film_percent": 60, "width_of_hyperbolic_range_eV": 0.0, "absorption_of_a_small_sphere_in_water_um2_per_um3": {"400 to 700 nm": 47, "700 to 1350 nm": 1.4}, "mean_interband_ε2_from_800_to_2500_nm": 26}, "structure": {"cell": {"a": 10.027, "b": 3.013, "c": 7.416, "beta": 119.63}, "sites": [["Ti", "4i", 0.2017, 0, 0.7991], ["Ti", "4i", 0.3998, 0, 0.5993], ["Nb", "2a", 0, 0, 0], ["N", "2c", 0, 0, 0.5], ["N", "4i", 0.2037, 0, 0.3063], ["N", "4i", 0.3955, 0, 0.1059]], "relaxed_in": "r²SCAN", "starting_structure": "a calculated one from the Alexandria database"}, "ground_state": {"method": "r²SCAN", "program": "dft", "energy_above_hull_meV_per_atom": 42, "magnetic_order": "none"}, "notes_on_the_results": {"notes": ["The free electrons' plasma energy is 6.81 eV (7.2 along b, 7.0 at 50° from c and 6.1 at 20° from a). The plasmon is given for light polarised in the direction in which the crystal conducts best. With the transitions between bands, the lowest plasmon lies at 2.98 eV, where that polarisation's ε₁ rises through zero and ε₂, with the free electrons' part, is 2.1. With such a loss a zero counts only if its width is under a fifth of its energy, and this one's width is 0.41 eV.", "Up to 8 eV, the mean ε₂ of the transitions between bands has a local peak of 9.7 at 7.0 eV. For light polarised in the direction in which the crystal conducts best, the ε₂ of the transitions between bands is already over 1 at 0.3 eV, the lowest energy that is looked at, so no onset is given. It is over 1 at the plasmon, so no clear window, in which it would stay under 1, opens there.", "Between 0.5 and 5 eV, a small sphere of it in water absorbs with its most prominent peak at 2.65 eV, where its cross-section for each volume is 108 μm² per μm³ and ε is −3.2 + 2.5i for the polarisation that absorbs most. The sphere's plasmon needs ε₁ near −3.5 and a small ε₂.", "From 7.74 eV to 7.95 eV, ε₁ is negative for one polarisation and positive for another, and that is the widest of several such stretches. But to count as hyperbolic it has to be larger in size than ε₂ in both, and no such range is 0.05 eV wide. Within that stretch it comes nearest at 7.86 eV, where ε is −0.14 + 7.4i perpendicular to the bc plane and 0.15 + 7.6i along c."]}, "run_times": {"this_property": ["r²SCAN single point with independent-particle optics (10 atoms, 735 k-points, 104 bands, k·p interpolation between the k-points): 45 s on 16 vCPUs (AMD EPYC)."]}}